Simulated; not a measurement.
{"material": "amorphous SiO₂/largely crystalline HfO₂ with an oxide layer of 50% B and 50% P", "family": "dipole layers between amorphous silica and largely crystalline hafnia", "design": {"dopant": "P", "codopant": "B", "share": 50}, "added_cations_1e14_per_cm2": {"B": 3.63, "P": 3.63}, "method": "Learned potentials made this structure. NEP89 quenched the two films, and PET-MAD relaxed them, and then, with every mass set to 25 u, melted the middle of the stack at 5000 K, held it at 3200 K for 4.5 ps, cooled it to 1400 K in 9 ps and then to 100 K, and relaxed it. r²SCAN at 500 eV (PAW, Γ point, dipole correction) then relaxed it for up to 12 steps, towards 0.12 eV/Å. Atoms tagged 0 stayed where the potentials put them, and those tagged 2 moved as one body. The undoped stacks' and crystalline oxides' values were calculated beforehand in the DFT code, with the same PAW files. A threshold shift is the vacuum step of a blank, which is the same stack with a layer of HfO₂, less this stack's. In trials with P alone, no chain of bonds joined the silica to the hafnia in 3 of 16 cells. The shift of such a cell is that of two separate faces with the oxide between them, and not of a bonded gate stack.", "check_against_measurements": "This method missed its check: for six elements, differences between mean shifts were 0.32 V off, where 0.25 was allowed and predicting no change gives 0.44. That supports a large change's direction, and not its size. The other quantities are unchecked. No measured shift was compared for B. No measured shift was compared for P.", "limits": "There is no silicon channel, gate metal or fixed charge, and the layer was put at the interface by hand. The potentials have no explicit long-range electrostatics. PET-MAD's energies favour large dipoles more than r²SCAN's do, so it probably exaggerates differences between layers. The slab's free faces can set its gap. The melt's height is fixed by an assumed volume for each oxide, which the added thickness mostly repeats.", "note": "This is one small glass. Its step scatters from glass to glass by 0.6 to 1.2 V, depending on the layer, so only the mean of many is a prediction. A state's shares are as the DFT code divides it among the atoms, and another division would give other shares.", "zero_of_the_shifts": "The blank only adds HfO₂ to HfO₂, which should shift nothing, yet its vacuum step lies 0.26 ± 0.05 V from that of the stack with no layer, for an unknown cause. So the zero of these shifts is unsure by about that much, and those from the blank were mostly more negative than the measured ones.", "threshold_shift_of_all_cells_V": {"mean": -0.343, "standard_error": 0.113, "cells": 126, "mean_from_the_stack_with_no_layer": -0.078}, "r2SCAN": {"vacuum_step_hafnia_less_silica_eV": -0.665, "slab_gap_eV": 4.351, "highest_filled_state_shares": {"Si": 0.0, "O": 0.96, "Hf": 0.04, "B": 0.0, "P": 0.0}, "lowest_empty_state_shares": {"Si": 0.0, "O": 0.4, "Hf": 0.6, "B": 0.0, "P": 0.0}, "threshold_shift_V": -0.583, "largest_force_left_eV_per_angstrom": 0.116, "dopants": {"B": {"effective_coordination_number": 2.98, "oxygen_bond_angstrom": 1.374, "share_of_its_oxygens_on_Si": 0.09, "share_of_its_oxygens_on_Hf": 0.55}, "P": {"effective_coordination_number": 3.95, "oxygen_bond_angstrom": 1.539, "share_of_its_oxygens_on_Si": 0.12, "share_of_its_oxygens_on_Hf": 0.69}}, "Si_O_Si_bridges": 46, "oxygens_on_one_Si": 4, "O_O_bonds": 0}, "structure_from_the_learned_potentials": {"cell_angstrom": [10.5, 10.5, 30.0], "elements": "Si O O O O O O Si O Si O O Si O Si Si O O O O O O O Si O Si Si Si O Si O O Si O Si O O O Si Si O O O O O O Si Si O O O O O O Si Si O O O O O Si Si O O O O Si O Si O Si Hf O O Hf O O Hf Hf Hf O O Hf O O Hf O O O O O O Hf Hf O O Hf O O O O O O O O Hf O O Hf O O Hf Hf O O Hf O O O O O O Hf O Hf O O O Hf O O O Hf Hf Hf Hf O O O O O Hf Hf B P O B P O P O O O O O B P B O O O O O O O O O", "tags": "111010101010111010011001010101100011111010010110000111001101001101000001211112221112221121212212111211121112221221221211222121111212212121212222111111111111111111111111", "positions_angstrom": [[9.138, 4.408, 11.491], [2.046, 9.976, 12.12], [1.96, 6.837, 16.687], [4.388, 4.452, 6.372], [4.179, 6.204, 10.341], [7.135, 4.186, 6.305], [1.754, 1.983, 12.495], [8.097, 5.47, 6.68], [4.854, 3.779, 10.506], [2.338, 1.19, 6.116], [6.082, 1.43, 10.116], [5.652, 2.505, 7.749], [4.832, 7.673, 9.951], [7.293, 6.268, 10.315], [3.774, 4.844, 11.085], [0.326, 8.301, 8.741], [8.601, 7.736, 12.059], [5.387, 7.601, 8.35], [7.51, 8.94, 7.283], [6.051, 8.272, 10.897], [7.264, 5.706, 15.066], [2.685, 3.723, 8.084], [7.8, 0.941, 7.874], [1.231, 2.988, 11.33], [9.202, 10.196, 5.728], [4.754, 2.182, 10.701], [0.176, 9.542, 6.059], [4.669, 3.418, 13.304], [9.549, 5.746, 5.98], [1.662, 0.544, 13.267], [9.943, 5.717, 10.973], [5.148, 8.707, 6.088], [6.307, 1.23, 8.521], [0.181, 9.492, 7.673], [2.08, 8.77, 11.058], [8.443, 4.78, 12.887], [9.638, 8.07, 9.792], [6.189, 3.81, 13.631], [7.394, 4.99, 9.388], [5.132, 10.328, 6.344], [10.254, 3.33, 11.842], [1.743, 5.409, 6.144], [5.978, 4.854, 8.586], [2.245, 4.253, 11.015], [0.517, 6.892, 7.951], [3.465, 1.754, 9.819], [7.057, 5.197, 13.576], [0.481, 6.482, 6.377], [0.49, 7.967, 5.591], [2.345, 2.781, 5.659], [3.814, 0.568, 5.799], [3.638, 8.561, 10.639], [1.539, 8.951, 9.56], [4.013, 4.775, 12.695], [2.765, 4.144, 6.514], [6.256, 7.944, 7.019], [8.05, 3.864, 10.383], [6.396, 6.429, 12.75], [8.501, 5.274, 8.256], [4.617, 2.089, 12.346], [6.557, 0.323, 5.681], [7.849, 10.387, 6.612], [7.115, 7.26, 11.562], [0.962, 7.698, 11.703], [1.267, 0.123, 5.487], [1.01, 2.388, 9.831], [5.297, 0.058, 7.97], [2.272, 2.344, 8.83], [1.971, 1.234, 7.7], [5.749, 4.013, 7.195], [7.004, 6.656, 6.4], [9.941, 7.315, 11.199], [10.118, 2.188, 24.078], [5.359, 7.612, 19.717], [7.268, 3.933, 20.736], [3.144, 3.93, 19.242], [8.412, 9.46, 18.431], [3.72, 3.937, 24.505], [2.278, 7.436, 22.983], [4.868, 5.685, 24.071], [3.372, 0.585, 18.822], [10.164, 7.845, 20.184], [7.604, 7.417, 20.887], [10.116, 5.687, 24.086], [6.118, 5.686, 22.486], [6.16, 0.435, 24.452], [0.532, 2.153, 20.41], [1.948, 3.884, 20.839], [8.968, 7.439, 24.513], [1.632, 1.855, 16.035], [8.972, 0.444, 24.513], [1.339, 10.202, 18.53], [8.969, 3.936, 24.508], [4.867, 9.183, 24.076], [0.592, 5.999, 20.386], [0.868, 9.181, 22.501], [7.517, 0.412, 20.903], [0.424, 1.118, 17.385], [1.976, 5.738, 18.79], [0.911, 3.939, 24.451], [8.597, 4.5, 16.933], [6.859, 5.255, 18.528], [9.996, 4.039, 20.491], [3.396, 9.184, 22.689], [6.338, 2.89, 16.481], [4.645, 5.292, 15.656], [6.461, 4.819, 16.602], [8.647, 2.189, 22.689], [0.912, 0.438, 24.451], [7.533, 7.438, 22.979], [5.146, 0.132, 19.673], [3.72, 7.436, 24.504], [10.119, 9.187, 24.088], [6.203, 5.85, 20.374], [8.646, 9.19, 22.702], [3.392, 5.686, 22.688], [8.534, 9.209, 20.36], [0.874, 2.186, 22.496], [4.493, 4.98, 20.139], [6.765, 0.563, 16.865], [0.866, 5.69, 22.499], [3.399, 2.185, 22.694], [6.161, 3.942, 24.451], [6.064, 1.694, 20.304], [3.72, 0.434, 24.507], [7.473, 9.23, 16.811], [2.259, 0.508, 20.826], [3.511, 0.652, 16.806], [7.102, 2.236, 18.596], [7.534, 0.439, 22.985], [2.022, 7.4, 20.873], [8.645, 5.689, 22.698], [6.16, 7.432, 24.447], [8.533, 3.833, 19.096], [7.531, 3.939, 22.979], [1.205, 9.273, 20.325], [4.867, 2.186, 24.084], [10.138, 0.092, 20.575], [6.121, 2.192, 22.501], [9.826, 5.662, 18.556], [0.91, 7.438, 24.461], [6.121, 9.182, 22.494], [2.282, 3.935, 22.978], [2.283, 0.435, 22.98], [6.739, 1.844, 17.272], [9.342, 5.874, 17.091], [3.473, 8.947, 18.695], [2.609, 6.478, 17.832], [9.84, 10.48, 15.161], [10.49, 5.712, 16.011], [4.651, 8.022, 18.461], [1.802, 2.208, 18.808], [9.743, 2.215, 18.72], [3.29, 3.879, 17.129], [2.712, 0.429, 14.499], [3.781, 3.176, 14.698], [1.342, 5.867, 15.968], [3.469, 4.33, 15.706], [2.669, 0.981, 15.784], [8.586, 9.588, 15.055], [2.103, 4.973, 15.218], [9.454, 1.31, 15.84], [0.323, 9.859, 16.162], [4.347, 2.388, 19.393], [0.084, 0.204, 13.78], [8.551, 7.123, 16.888], [5.663, 8.42, 17.366], [3.963, 6.707, 17.894]]}, "structure_after_r2SCAN": {"cell_angstrom": [10.5, 10.5, 30.0], "elements": "Si O O O O O O Si O Si O O Si O Si Si O O O O O O O Si O Si Si Si O Si O O Si O Si O O O Si Si O O O O O O Si Si O O O O O O Si Si O O O O O Si Si O O O O Si O Si O Si Hf O O Hf O O Hf Hf Hf O O Hf O O Hf O O O O O O Hf Hf O O Hf O O O O O O O O Hf O O Hf O O Hf Hf O O Hf O O O O O O Hf O Hf O O O Hf O O O Hf Hf Hf Hf O O O O O Hf Hf B P O B P O P O O O O O B P B O O O O O O O O O", "tags": "111010101010111010011001010101100011111010010110000111001101001101000001211112221112221121212212111211121112221221221211222121111212212121212222111111111111111111111111", "positions_angstrom": [[9.194, 4.473, 11.476], [2.138, 10.065, 12.076], [2.299, 6.854, 16.811], [4.388, 4.452, 6.372], [4.21, 6.223, 10.351], [7.135, 4.186, 6.305], [1.854, 2.07, 12.491], [8.097, 5.47, 6.68], [4.85, 3.791, 10.48], [2.338, 1.19, 6.116], [6.095, 1.437, 10.111], [5.652, 2.505, 7.749], [4.844, 7.692, 9.951], [7.289, 6.305, 10.308], [3.798, 4.865, 11.089], [0.326, 8.301, 8.741], [8.606, 7.793, 12.046], [5.387, 7.601, 8.35], [7.51, 8.94, 7.283], [6.058, 8.307, 10.89], [7.465, 5.743, 15.06], [2.685, 3.723, 8.084], [7.8, 0.941, 7.874], [1.27, 3.044, 11.333], [9.202, 10.196, 5.728], [4.77, 2.196, 10.695], [0.176, 9.542, 6.059], [4.786, 3.448, 13.288], [9.549, 5.746, 5.98], [1.842, 0.627, 13.262], [9.991, 5.785, 10.951], [5.148, 8.707, 6.088], [6.307, 1.23, 8.521], [0.181, 9.492, 7.673], [2.099, 8.834, 11.046], [8.532, 4.887, 12.864], [9.636, 8.111, 9.788], [6.306, 3.868, 13.568], [7.394, 5.015, 9.395], [5.132, 10.328, 6.344], [10.295, 3.382, 11.839], [1.743, 5.409, 6.144], [5.978, 4.854, 8.586], [2.258, 4.322, 11.003], [0.517, 6.892, 7.951], [3.479, 1.764, 9.813], [7.154, 5.263, 13.58], [0.481, 6.482, 6.377], [0.49, 7.967, 5.591], [2.345, 2.781, 5.659], [3.814, 0.568, 5.799], [3.646, 8.573, 10.625], [1.557, 8.946, 9.539], [4.062, 4.776, 12.691], [2.765, 4.144, 6.514], [6.256, 7.944, 7.019], [8.077, 3.917, 10.4], [6.436, 6.48, 12.771], [8.501, 5.274, 8.256], [4.698, 2.117, 12.338], [6.557, 0.323, 5.681], [7.849, 10.387, 6.612], [7.124, 7.3, 11.559], [0.955, 7.812, 11.719], [1.267, 0.123, 5.487], [1.028, 2.417, 9.846], [5.297, 0.058, 7.97], [2.272, 2.344, 8.83], [1.971, 1.234, 7.7], [5.749, 4.013, 7.195], [7.004, 6.656, 6.4], [9.953, 7.38, 11.205], [10.679, 2.142, 24.082], [5.824, 7.581, 19.74], [7.806, 3.915, 20.727], [3.633, 3.898, 19.294], [8.799, 9.457, 18.441], [4.281, 3.891, 24.508], [2.839, 7.389, 22.987], [5.43, 5.639, 24.074], [3.85, 0.582, 18.781], [10.677, 7.835, 20.172], [8.129, 7.374, 20.879], [10.677, 5.641, 24.09], [6.679, 5.64, 22.49], [6.721, 0.389, 24.456], [1.035, 2.134, 20.44], [2.473, 3.785, 20.882], [9.53, 7.392, 24.517], [1.956, 1.883, 16.051], [9.533, 0.398, 24.516], [1.795, 10.172, 18.515], [9.53, 3.89, 24.512], [5.428, 9.137, 24.08], [1.043, 5.997, 20.418], [1.429, 9.134, 22.505], [8.032, 0.383, 20.899], [0.836, 1.079, 17.439], [2.366, 5.646, 18.832], [1.472, 3.893, 24.455], [8.948, 4.539, 16.878], [7.257, 5.221, 18.54], [10.523, 4.061, 20.444], [3.957, 9.138, 22.693], [6.682, 2.904, 16.488], [4.935, 5.313, 15.662], [6.781, 4.828, 16.638], [9.208, 2.142, 22.693], [1.473, 0.391, 24.455], [8.094, 7.391, 22.983], [5.674, 0.113, 19.576], [4.281, 7.389, 24.507], [10.68, 9.141, 24.092], [6.692, 5.828, 20.394], [9.207, 9.143, 22.706], [3.953, 5.64, 22.691], [9.047, 9.18, 20.358], [1.436, 2.14, 22.499], [4.975, 4.96, 20.182], [7.102, 0.569, 16.877], [1.427, 5.644, 22.503], [3.96, 2.138, 22.698], [6.722, 3.896, 24.455], [6.58, 1.646, 20.278], [4.282, 0.387, 24.511], [7.8, 9.232, 16.855], [2.809, 0.457, 20.808], [3.853, 0.66, 16.74], [7.569, 2.238, 18.561], [8.095, 0.392, 22.988], [2.53, 7.345, 20.871], [9.206, 5.642, 22.702], [6.721, 7.386, 24.451], [9.02, 3.829, 19.074], [8.092, 3.893, 22.983], [1.751, 9.236, 20.32], [5.428, 2.14, 24.087], [10.667, 0.051, 20.587], [6.682, 2.146, 22.504], [10.177, 5.7, 18.521], [1.471, 7.392, 24.465], [6.682, 9.136, 22.498], [2.843, 3.889, 22.982], [2.844, 0.388, 22.984], [7.126, 1.858, 17.263], [9.646, 5.927, 17.079], [3.893, 8.933, 18.798], [2.979, 6.448, 17.915], [10.131, 10.497, 15.239], [10.797, 5.891, 15.998], [5.053, 7.991, 18.523], [2.267, 2.169, 18.823], [10.193, 2.178, 18.78], [3.696, 3.863, 17.18], [2.967, 0.513, 14.427], [3.999, 3.2, 14.728], [1.657, 5.932, 16.056], [3.772, 4.347, 15.761], [2.988, 1.02, 15.743], [8.891, 9.6, 15.099], [2.382, 4.98, 15.352], [9.763, 1.291, 15.982], [0.665, 9.848, 16.162], [4.838, 2.36, 19.398], [0.304, 0.292, 13.839], [8.797, 7.144, 16.897], [6.004, 8.388, 17.38], [4.331, 6.685, 17.991]]}, "run_times": ["melt and quench of 2 cells with the learned potential PET-MAD, 64 runs (168 atoms): 2,124 to 6,098 s each on 4 vCPUs (AMD EPYC, Intel Xeon).", "r²SCAN relaxation, 128 runs (168 atoms): 118 to 1,279 s each on 16 vCPUs (AMD EPYC, Intel Xeon).", "HSE06 single point, 4 runs (168 atoms): 417 to 1,063 s each on 16 vCPUs (AMD EPYC, Intel Xeon)."]}